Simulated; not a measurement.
{"material": "amorphous Ge₁₇Te₄₅Se₃₈", "family": "selector and phase-change alloys", "design": {"base": "Te", "second": "Ge", "second_percent": 17, "third": "Se", "third_percent": 38, "fourth": null, "fourth_percent": 0}, "nominal_atomic_percent": {"Ge": 17.0, "Se": 38.0, "Te": 45.0}, "method": "One cell of this glass, which learned potentials quenched from the melt and DFT then relaxed. One cell's values scatter about the glass's. The melts were cooled under a load, which was chosen to bring six trial glasses near their measured densities. So fast a quench leaves more disorder than a real glass has, and the composition may really crystallise or unmix. The cells were relaxed in r²SCAN+rVV10 at one k-point, without spin, first by VASP and then more tightly by our DFT code, which moved this cell's atoms by up to 0.40 Å. The density, the neighbours, the spectrum and HSE06's levels are our DFT code's, of the cells as it left them. The moduli, the formation energy and any dielectric constant are VASP's, of the cells as VASP had left them. A cell counts as relaxed if no force is over 0.15 eV/Å. A learned potential proposes how the ions follow a strain or a field, and directions in which it slides are pinned. That can leave one cell's modulus a fifth too high. The moduli are Voigt's averages, an upper bound. Neighbours are counted within 0.4 Å of the sum of their covalent radii but not across four-membered rings, and their means are over the atoms. The mean bond length averages each kind of bond's median. The formation energy is from the elements' crystals and molecules, whose runs had their own cutoff and k-meshes, with no correction. The electrons' responses are plain r²SCAN's. The spectrum is our DFT code's, of independent electrons on a 2×2×2 mesh, with the empty bands raised by HSE06's shift. Tauc's line is fitted where α is 100,000 to 400,000 per cm. The index is at 1550 nm, from that spectrum alone. The index leaves out the defects' absorption, below the Tauc gap or under 0.25 eV in r²SCAN. From that cut up to the foot of the range of Tauc's fit, or to 0.2 eV above the cut if that is higher, ε₂ is capped by a curve of Tauc's form, (1 − cut/E)², which is scaled to meet the spectrum there, so that ε₂ falls to zero with no step. That shape is a choice. The cut, and the share of ε₂ that the cap keeps, are the whole glass's. A nearly gapless cell's index can be a fifth from the others'. In plain r²SCAN this cell's gap is 0.50 eV at Γ, but 0.43 eV on the spectrum's mesh, so a gap at Γ overstates its band gap.", "check_against_measurements": {"summary": "Against measurements on chalcogenide films and glasses, this method's mean error, and its root-mean-square error in a change, were: density 3% low and 4% (32 cases, and 1 with no value); Young's modulus 14% low and 20% (32 cases); index 7% high and 11% (18 cases); dielectric constant κ 4% high and 24% (8 cases, and 2 with no value); Tauc gap 22% low and 29% (27 cases). Over amorphous materials of all sorts, they were 1% high and 2% for 50 bond lengths, and 1% high and 13% for 53 coordination numbers. Between like materials the Tauc gap did no better than predicting no change. There were too few cases to judge dielectric constant κ. No formation energy or thermal conductivity was compared. The check didn't have the cap on the spectrum, or our DFT code's relaxation, spectra and levels, so the errors with those are untested.", "properties": {"density": {"bar": "met", "least_change_taken_as_resolved": "10%"}, "Young's modulus": {"bar": "missed, with an error in a change of 20%, against a bar of 13% and 44% for predicting no change", "least_change_taken_as_resolved": "22%"}, "refractive index": {"bar": "missed, with an error in a change of 11%, against a bar of 3.5% and 22% for predicting no change", "least_change_taken_as_resolved": "13%"}, "mean bond length": {"bar": "missed, with an error in a change of 2.7% among films, against a bar of 2% and 22% for predicting no change", "least_change_taken_as_resolved": "4%"}, "mean coordination number": {"bar": "missed, with an error in a change of 13% (15% among films), against a bar of 10% and 69% for predicting no change", "least_change_taken_as_resolved": "17%"}}, "failed": {"Tauc gap, between like materials": "an error in a change of 29%, against a bar of 9% and 24% for predicting no change"}}, "atoms_in_the_cell": {"Ge": 17, "Se": 38, "Te": 45}, "density_g_per_cm3": 4.858, "youngs_modulus_gpa": null, "mean_coordination": 2.42, "mean_bond_length_angstrom": 2.547, "formation_energy_ev_per_atom": -0.032, "refractive_index": 3.216, "tauc_gap_ev": 1.014, "bulk_modulus_gpa": null, "shear_modulus_gpa": null, "hse06_gap_between_levels_at_gamma_ev": 0.834, "failures": ["It gave no response to a field. As VASP had left it, its gap in r²SCAN is under 0.25 eV, which is too narrow for a finite field."], "structure_from_the_learned_potential": {"cubic_cell_side_angstrom": 14.99, "positions_angstrom": {"Ge": [[3.325, 3.286, 0.593], [2.45, 1.01, 9.555], [7.713, 5.706, 4.705], [7.186, 12.2, 1.939], [0.924, 4.208, 14.171], [4.797, 3.9, 3.89], [0.864, 11.215, 5.906], [8.572, 13.349, 8.708], [13.118, 6.706, 8.638], [11.928, 9.455, 1.326], [7.307, 0.328, 0.72], [0.35, 6.401, 11.479], [13.374, 6.829, 14.497], [0.604, 9.6, 9.428], [4.4, 13.314, 14.565], [13.415, 10.066, 4.506], [2.77, 11.075, 11.968]], "Se": [[9.706, 8.778, 1.947], [7.726, 2.556, 1.213], [6.395, 14.319, 2.668], [12.171, 8.114, 4.91], [10.016, 5.562, 4.17], [4.785, 5.626, 13.14], [5.686, 0.231, 13.969], [9.523, 12.502, 1.708], [11.208, 7.206, 13.706], [7.161, 4.36, 6.604], [0.501, 11.141, 11.233], [2.238, 5.383, 0.769], [3.048, 13.385, 12.614], [10.962, 6.125, 7.967], [0.734, 9.571, 4.183], [13.555, 11.739, 6.191], [2.129, 10.35, 7.721], [1.687, 4.505, 11.941], [3.038, 13.739, 1.512], [2.674, 13.671, 9.038], [0.176, 7.848, 13.333], [12.424, 12.723, 14.605], [7.568, 12.19, 6.834], [5.132, 3.455, 14.031], [7.453, 12.623, 10.755], [9.27, 14.11, 14.964], [3.905, 2.142, 2.565], [13.614, 7.811, 1.673], [1.695, 7.505, 9.863], [12.526, 11.308, 2.707], [1.562, 1.982, 14.667], [13.26, 5.552, 10.726], [4.189, 1.681, 11.064], [3.269, 9.664, 13.717], [4.186, 10.453, 10.184], [6.911, 10.577, 3.625], [6.407, 5.268, 2.778], [13.612, 4.473, 14.601]], "Te": [[12.362, 1.289, 13.136], [13.637, 2.351, 9.102], [10.904, 0.607, 5.818], [1.853, 13.493, 5.096], [10.118, 2.164, 9.442], [4.459, 8.131, 5.119], [13.089, 9.291, 9.027], [13.513, 0.832, 5.001], [8.495, 5.474, 11.534], [5.528, 3.327, 9.659], [7.176, 8.049, 5.734], [14.467, 0.184, 7.499], [4.732, 9.505, 2.641], [2.78, 5.43, 4.513], [1.139, 12.116, 1.156], [14.842, 13.295, 13.979], [4.945, 13.917, 7.936], [5.23, 8.636, 11.771], [9.658, 1.582, 12.782], [12.823, 0.869, 0.853], [9.629, 11.44, 5.468], [0.219, 0.858, 10.908], [0.815, 3.363, 4.077], [10.359, 4.353, 13.191], [6.29, 7.315, 9.482], [9.248, 11.627, 12.256], [4.44, 12.744, 5.428], [9.256, 1.731, 3.205], [5.852, 11.164, 14.906], [11.109, 3.215, 6.995], [8.112, 9.335, 9.016], [12.027, 10.28, 13.821], [10.319, 8.754, 6.67], [0.223, 6.207, 7.111], [6.075, 2.339, 5.536], [7.049, 6.644, 13.602], [7.832, 0.909, 8.594], [11.556, 2.875, 2.247], [9.703, 9.014, 11.204], [10.984, 12.439, 8.657], [2.241, 2.419, 7.374], [3.436, 4.637, 8.489], [11.476, 13.105, 11.252], [9.992, 6.284, 1.69], [13.951, 5.242, 4.822]]}}, "structure_relaxed_by_dft": {"cubic_cell_side_angstrom": 15.053, "positions_angstrom": {"Ge": [[3.362, 3.318, 0.614], [2.5, 1.0, 9.758], [7.581, 5.844, 4.716], [7.161, 12.264, 2.038], [1.009, 4.141, 14.05], [4.629, 4.075, 3.955], [0.768, 10.952, 5.886], [8.663, 13.516, 8.514], [13.224, 6.819, 8.705], [11.955, 9.242, 1.138], [7.161, 0.415, 1.023], [0.533, 6.385, 11.392], [13.425, 6.587, 14.275], [0.621, 9.681, 9.558], [4.322, 13.486, 14.812], [13.455, 9.735, 4.361], [2.77, 11.259, 12.116]], "Se": [[9.656, 8.684, 1.621], [7.744, 2.583, 1.716], [6.317, 14.319, 2.899], [11.978, 7.926, 4.658], [9.843, 5.5, 4.057], [5.008, 5.806, 13.396], [5.543, 0.429, 14.323], [9.493, 12.68, 1.715], [11.238, 6.913, 13.373], [7.012, 4.58, 6.651], [0.55, 11.312, 11.279], [2.138, 5.352, 0.706], [2.949, 13.539, 12.866], [11.026, 6.294, 8.11], [0.759, 9.332, 4.13], [13.506, 11.343, 6.105], [2.071, 10.471, 7.794], [1.912, 4.541, 11.905], [2.851, 13.982, 1.59], [3.093, 13.759, 9.217], [0.134, 7.783, 13.265], [12.364, 12.64, 14.733], [7.674, 12.413, 6.606], [5.318, 3.598, 14.34], [7.541, 12.924, 10.6], [9.048, 14.303, 0.056], [3.85, 2.232, 2.65], [13.437, 7.402, 1.457], [1.837, 7.644, 9.862], [12.71, 11.033, 2.521], [1.736, 1.947, 14.585], [13.672, 5.325, 10.505], [4.127, 1.915, 11.248], [3.188, 9.764, 13.812], [4.277, 10.659, 10.39], [7.017, 10.547, 3.664], [6.157, 5.541, 2.847], [13.696, 4.239, 14.269]], "Te": [[12.312, 1.11, 13.452], [13.504, 0.68, 9.422], [11.324, 0.684, 6.123], [1.796, 13.207, 4.972], [10.173, 2.446, 9.31], [4.467, 8.268, 5.365], [13.147, 9.289, 9.535], [13.846, 0.416, 5.172], [8.318, 5.958, 11.005], [5.31, 3.423, 9.562], [7.175, 8.171, 5.841], [0.149, 14.419, 7.42], [4.577, 9.826, 2.987], [2.594, 5.599, 4.463], [1.054, 12.226, 1.359], [14.782, 13.238, 14.162], [4.916, 14.321, 7.52], [5.209, 8.814, 11.998], [10.002, 2.454, 13.858], [13.096, 0.628, 1.087], [9.711, 11.412, 5.359], [0.438, 0.575, 11.339], [0.812, 3.41, 4.372], [10.785, 4.577, 12.228], [6.401, 7.71, 9.597], [9.359, 12.125, 12.156], [4.376, 12.436, 5.54], [9.463, 1.586, 3.413], [5.788, 11.348, 0.011], [11.376, 3.393, 6.996], [8.374, 9.643, 8.981], [12.127, 10.246, 13.773], [10.432, 8.697, 6.671], [0.159, 6.538, 7.023], [5.974, 2.549, 5.564], [7.364, 6.665, 13.502], [8.006, 1.025, 8.347], [11.774, 2.647, 2.389], [9.711, 9.441, 11.329], [11.029, 12.498, 8.454], [1.881, 2.327, 7.569], [3.146, 4.653, 8.482], [11.68, 13.682, 10.857], [9.668, 6.169, 1.616], [13.904, 5.303, 4.904]]}}, "structure_as_vasp_had_left_it": {"cubic_cell_side_angstrom": 15.04, "positions_angstrom": {"Ge": [[3.357, 3.33, 0.61], [2.47, 1.045, 9.753], [7.573, 5.82, 4.695], [7.212, 12.225, 1.983], [0.974, 4.165, 14.051], [4.619, 4.056, 3.946], [0.751, 10.966, 5.889], [8.659, 13.482, 8.557], [13.177, 6.861, 8.757], [11.948, 9.279, 1.141], [7.188, 0.395, 0.974], [0.513, 6.403, 11.418], [13.457, 6.705, 14.326], [0.595, 9.714, 9.582], [4.385, 13.413, 14.724], [13.416, 9.797, 4.347], [2.828, 11.231, 12.088]], "Se": [[9.654, 8.746, 1.669], [7.76, 2.573, 1.664], [6.346, 14.28, 2.847], [11.955, 7.98, 4.658], [9.851, 5.524, 4.046], [5.03, 5.82, 13.384], [5.551, 0.417, 14.283], [9.547, 12.671, 1.682], [11.392, 7.274, 13.357], [7.021, 4.539, 6.631], [0.591, 11.372, 11.289], [2.157, 5.38, 0.684], [3.052, 13.525, 12.77], [10.997, 6.31, 8.113], [0.725, 9.346, 4.131], [13.478, 11.397, 6.1], [2.057, 10.49, 7.803], [1.862, 4.521, 11.887], [2.912, 13.829, 1.545], [3.011, 13.776, 9.19], [0.277, 7.777, 13.338], [12.373, 12.617, 14.613], [7.639, 12.405, 6.641], [5.333, 3.614, 14.354], [7.592, 12.864, 10.661], [9.032, 14.209, 15.005], [3.813, 2.221, 2.645], [13.466, 7.48, 1.537], [1.799, 7.661, 9.865], [12.696, 11.104, 2.491], [1.718, 1.965, 14.568], [13.591, 5.379, 10.578], [4.136, 1.922, 11.231], [3.25, 9.791, 13.823], [4.256, 10.606, 10.307], [7.008, 10.535, 3.629], [6.167, 5.485, 2.813], [13.65, 4.331, 14.362]], "Te": [[12.416, 1.14, 13.485], [13.462, 0.658, 9.437], [11.242, 0.709, 6.165], [1.762, 13.222, 4.929], [10.133, 2.497, 9.373], [4.424, 8.283, 5.226], [13.102, 9.345, 9.576], [13.758, 0.504, 5.16], [8.473, 5.634, 11.178], [5.297, 3.442, 9.534], [7.117, 8.146, 5.803], [0.13, 14.456, 7.369], [4.652, 9.726, 2.766], [2.607, 5.614, 4.491], [1.053, 12.128, 1.347], [14.75, 13.328, 14.235], [4.846, 14.34, 7.506], [5.314, 8.765, 11.859], [9.915, 2.148, 13.734], [12.922, 0.573, 1.155], [9.657, 11.407, 5.368], [0.42, 0.551, 11.343], [0.782, 3.437, 4.417], [10.747, 4.512, 12.459], [6.334, 7.542, 9.534], [9.429, 11.936, 12.14], [4.345, 12.461, 5.533], [9.436, 1.609, 3.417], [5.858, 11.27, 14.98], [11.333, 3.427, 7.039], [8.233, 9.526, 8.933], [12.142, 10.066, 13.701], [10.367, 8.698, 6.682], [0.142, 6.581, 7.082], [5.97, 2.513, 5.541], [7.377, 6.696, 13.51], [8.004, 1.005, 8.364], [11.743, 2.712, 2.411], [9.7, 9.273, 11.201], [11.025, 12.469, 8.436], [1.826, 2.378, 7.558], [3.122, 4.692, 8.482], [11.724, 13.548, 10.868], [9.658, 6.23, 1.609], [13.869, 5.344, 4.958]]}}, "notes_on_the_results": {"why_null": "Values of youngs_modulus_gpa, bulk_modulus_gpa and shear_modulus_gpa that aren't known to be sound are left out."}, "run_times": ["melt and quench on a learned NEP in LAMMPS, and an anneal on PET-MAD-S 1.6, 6 runs (100 atoms): 972 to 1,249 s each on 4 vCPUs (AMD EPYC).", "r²SCAN+rVV10 relaxation in our DFT code, 6 runs (100 atoms): 127 to 394 s each on 8 vCPUs (AMD EPYC, Intel Xeon).", "r²SCAN optical spectrum and HSE06 levels in our DFT code, 6 runs (100 atoms): 123 to 277 s each on 16 vCPUs (AMD EPYC, Intel Xeon)."]}